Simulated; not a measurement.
{"formula": "Sr6Pt2In", "space_group": "Immm", "property": "relaxed structure and formation energy", "method": {"name": "r²SCAN", "program": "our DFT code", "known_error": "On alloys and other crystals with few anions or none in our tests, it missed measured formation enthalpies by 0.05 eV per atom and volumes by 1.5% on average. Its competing phases and elements may have used any of our builds. Put on one zero, their energies agreed within 0.13 meV per atom in nine of ten, but about one magnetic run in fifty ended in another state."}, "notes": ["The values with spin–orbit coupling rest on a further run, with no atom moved and the spins started along c. All the others leave it out. In our tests on six compounds, our DFT code and VASP differed by 0.01 eV per atom on average in the coupling's effect on the formation energy.", "The hull is built from a list of measured and predicted phases of these elements, in the same method. Most of those were relaxed by a learned potential and then loosely by DFT, which in a few left the potential's cell as it was.", "In our tests the cohesive energies of 22 transition metals missed by 0.4 eV per atom on average, and a compound carries its elements' errors in proportion.", "The states at the Fermi level are averaged over about 0.1 eV.", "A label such as Sr1 counts that element's sites, in the structure's order.", "The formation energy is relative to fcc Sr (ferromagnetic in r²SCAN, unlike the real metal; the moments lower that metal by about 8 meV per Sr atom), fcc Pt and tetragonal In.", "Our list of phases has no other structure of this formula, so none was compared.", "r²SCAN can give a metal moments that are too large, or that the real one lacks, and can choose the wrong order."], "structure": {"cell": {"a": 10.203, "b": 10.564, "c": 11.57}, "sites": [["Sr", "8l", 0, 0.3067, 0.2422], ["Sr", "8m", 0.1774, 0, 0.1587], ["Sr", "8n", 0.2908, 0.3244, 0], ["Pt", "4g", 0, 0.192, 0], ["Pt", "4i", 0, 0, 0.3744], ["In", "2b", 0, 0.5, 0.5], ["In", "2d", 0.5, 0, 0.5]], "relaxed_in": "r²SCAN", "before_relaxation": {"source": "a calculated one from the Alexandria database", "space_group": "Immm", "cell": {"a": 10.233, "b": 10.579, "c": 11.649}, "sites": [["Sr", "8l", 0, 0.3055, 0.2416], ["Sr", "8m", 0.1794, 0, 0.1596], ["Sr", "8n", 0.2907, 0.3239, 0], ["Pt", "4g", 0, 0.1879, 0], ["Pt", "4i", 0, 0, 0.3727], ["In", "2b", 0, 0.5, 0.5], ["In", "2d", 0.5, 0, 0.5]]}}, "values": {"formation_energy_eV_per_atom": -0.588, "energy_above_hull_meV_per_atom": 51, "cohesive_energy_eV_per_atom": 3.31, "band_gap_eV": 0.0, "states_at_fermi_level_per_eV_per_atom": 0.59, "unenhanced_sommerfeld_coefficient_mJ_per_K2_per_mol_of_atoms": 1.39, "density_g_per_cm3": 5.49, "volume_Å3_per_atom": 34.64, "magnetic_order": "ferromagnetic", "kind_of_order_is_decided_in_this_method": true, "net_moment_μB_per_formula_unit": 0.94, "formation_energy_with_spin_orbit_eV_per_atom": -0.561, "band_gap_with_spin_orbit_eV": 0.0, "states_at_fermi_level_with_spin_orbit_per_eV_per_atom": 0.61, "dimensions_of_bonding": 3, "is_polar": false, "nearest_neighbours_Å": {"Pt–Pt": 2.91, "Sr–Pt": 3.05, "Pt–In": 3.25, "Sr–In": 3.47}, "neighbours": {"Sr1": "2 Pt at 3.05 and 3.58 Å, 2 In at 3.47 and 3.62 Å and 9 Sr at 3.83 to 4.08 Å", "Sr2": "3 Pt (1 at 3.08 and 2 at 3.28 Å), 8 Sr at 3.62 to 4.06 Å and 1 In at 3.77 Å", "Sr3": "3 Pt (2 at 3.18 and 1 at 3.28 Å), 2 In at 3.50 and 4.04 Å and 7 Sr at 3.71 to 4.08 Å", "Pt1": "8 Sr (2 at 3.05 and 6 at 3.28 Å) and 1 In at 3.25 Å", "Pt2": "1 Pt at 2.91 Å and 8 Sr (2 at 3.08, 4 at 3.18 and 2 at 3.58 Å)", "In1": "12 Sr (4 at 3.62, 4 at 3.77 and 4 at 4.04 Å) [icosahedron]", "In2": "2 Pt at 3.25 Å and 8 Sr (4 at 3.47 and 4 at 3.50 Å)"}, "lowest_mixture_of_other_formulas": [{"formula": "Sr5Pt2In", "space_group": "I4/mcm", "share_of_atoms": 0.638, "formation_energy_eV_per_atom": -0.709, "structure_is_by_analogy": true}, {"formula": "Sr3Pt", "space_group": "P6_322", "share_of_atoms": 0.251, "formation_energy_eV_per_atom": -0.571, "structure_is_from": "OQMD"}, {"formula": "Sr28In11", "space_group": "Imm2", "share_of_atoms": 0.111, "formation_energy_eV_per_atom": -0.388, "structure_is_from": "the Materials Project"}], "energy_above_that_mixture_meV_per_atom": 51}, "notes_on_the_results": {"notes": ["DFT reaches this structure both by itself and after a learned potential has taken the relaxation's first steps. No distortion of lower symmetry was looked for, except any that an order of spins or orbitals brings, so the crystal may be unstable against one."]}, "run_times": {"relaxation_and_ground_state": ["The learned potential PET-MAD, first guess at the structure, which DFT may not use (18 atoms): 12 s on 4 vCPUs (Intel Xeon).", "Our DFT code, r²SCAN single point, 3 runs (18 atoms): from 36 s (16 k-points, spin-polarised) to 43 s (72 k-points, light settings) on 4 vCPUs (Intel Xeon), summing to 2.0 min.", "Our DFT code, r²SCAN single point, 10 runs: from 16 s (18 atoms, 192 k-points) to 4.0 min (36 atoms, 32 k-points, spin-polarised, light settings) on 16 vCPUs, summing to 11 min.", "Our DFT code, r²SCAN relaxation, 3 runs (18 atoms): from 19 s (72 k-points, 4 steps) to 28 s (72 k-points, spin-polarised, 5 steps) on 16 vCPUs, summing to 73 s.", "Our DFT code, r²SCAN single point with band energies (18 atoms, 192 k-points, bands at 92 k-points, spin-polarised): 1.8 min on 16 vCPUs (Intel Xeon).", "Our DFT code, r²SCAN single point with density of states (18 atoms, 3×3×3 k-mesh, 6×6×6 k-mesh for the density of states, spin-polarised): 18 s on 16 vCPUs (AMD EPYC).", "Our DFT code, r²SCAN+SOC single point with density of states (18 atoms, 3×3×3 k-mesh, 6×6×6 k-mesh for the density of states): 1.9 min on 16 vCPUs (Intel Xeon).", "Together these used 4.4 vCPU-hours."]}}